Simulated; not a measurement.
{"formula": "LaAl4", "space_group": "I4/mmm", "property": "plasma frequency and Fermi velocity", "method": {"name": "r²SCAN", "program": "The DFT code and BoltzTraP2 26.3.1", "known_error": "In our tests on 28 metals, its plasma frequencies missed the measured ones by 13% in the median and were mostly too high, most of all in the magnets Fe and FeSn, at 1.7 and 2.6 times the measured."}, "notes": ["BoltzTraP2 interpolated the bands from 444 irreducible k-points. The sums over the Fermi surface are at 300 K, without spin–orbit coupling. The plasma frequency is Drude's, unscreened. All electrons are taken to have one mean free path λ, which isn't calculated. Correlations that make electrons heavier are left out."], "values": {"plasma_frequency_eV": 5.05, "rms_fermi_velocity_1e5_m_per_s": 6.39, "resistivity_times_mean_free_path_1e-16_ohm_m2": 13.5, "lowest_plasma_frequency_eV": 4.87, "highest_plasma_frequency_eV": 5.39, "resistivity_times_mean_free_path_along_best_axis_1e-16_ohm_m2": 11.0, "resistivity_times_mean_free_path_along_worst_axis_1e-16_ohm_m2": 15.2}, "structure": {"cell": {"a": 4.351, "c": 11.198}, "sites": [["La", "2a", 0, 0, 0], ["Al", "4d", 0, 0.5, 0.25], ["Al", "4e", 0, 0, 0.3853]], "relaxed_in": "r²SCAN", "starting_structure": "a calculated one from the Materials Project"}, "ground_state": {"method": "r²SCAN", "program": "dft", "energy_above_hull_meV_per_atom": 5, "magnetic_order": "none"}, "notes_on_the_results": {"notes": ["The plasma frequency is 4.87 eV in the ab plane and 5.39 along c, with a root mean square of 5.05.", "The resistivity times λ is 15.2 × 10⁻¹⁶ Ω m² in the ab plane and 11.0 along c, with a harmonic mean of 13.5."]}, "run_times": {"this_property": ["r²SCAN single point with band energies, 4 runs (5 atoms, 400 k-points): from 4 s (bands at 89 k-points) to 11 s (bands at 320 k-points) on 4 vCPUs, summing to 27 s.", "r²SCAN single point with band energies (5 atoms, 400 k-points, bands at 444 k-points): 3 s on 16 vCPUs (AMD EPYC).", "BoltzTraP2, band interpolation and Boltzmann transport, 3 runs (5 atoms, 4 bands): from 8 s (89 irreducible k-points) to 9 s (444 irreducible k-points) on 4 vCPUs (Intel Xeon), summing to 26 s.", "Together these used 4.3 vCPU-minutes."]}}